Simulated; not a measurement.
{"formula": "BaCa4Au4", "space_group": "P4_2/n", "property": "Mössbauer parameters", "of": {"nucleus": "197Au"}, "method": {"name": "r²SCAN", "program": "dft", "known_error": "Those of linear gold(I) were 11 to 38% too small, and those of square-planar gold(III) up to 1.9 mm/s off, most of all where the measured one is near zero."}, "notes": ["Spin–orbit coupling is left out, which can move the gradients at and beside Au. In our tests it moved some heavy elements' by next to nothing, and Bi's in Bi₂Se₃ by over half.", "The line was fitted to shifts from −1.47 to +2.45 mm/s, so one outside that range may be further off."], "values": {"sites": {"Au": {"isomer_shift_mm_per_s": null, "quadrupole_splitting_mm_per_s": -2.08, "Vzz_1e21_V_per_m2": -19.2, "asymmetry": 0.37, "Vzz_axis": "towards a neighbouring Au"}}}, "structure": {"origin_choice": 2, "cell": {"a": 9.794, "c": 5.927}, "sites": [["Ba", "2a", 0.25, 0.25, 0.25], ["Ca", "8g", 0.094, 0.6457, 0.1555], ["Au", "8g", 0.0497, 0.6028, 0.6528]], "relaxed_in": "r²SCAN", "starting_structure": "a calculated one from the Alexandria database"}, "ground_state": {"method": "r²SCAN", "program": "dft", "energy_above_hull_meV_per_atom": 96, "magnetic_order": "none"}, "notes_on_the_results": {"notes": ["The parameters are for atoms at rest. Velocities are for the γ ray of 77.3 keV. The splitting has the sign of eQVzz, for the ground level's tabulated quadrupole moment Q of +547 mb (Stone, IAEA, INDC(NDS)-0833, 2021).", "At Au the isomer shift comes out as +7.38 mm/s.", "By Löwdin's projections in the DFT code, Au's d orbitals hold 9.71 electrons, and dxy + dx²−y² − (dxz + dyz)/2 − dz² is +0.01, with z along the axis of Vzz. These counts move charge from anions to cations, so they compare only between sites with like neighbours, and to about 0.03 electron. A positive imbalance makes Vzz more positive, but uneven p orbitals, which aren't counted, often outweigh it.", "The isomer shift is against a source in Pt, from the density at the nucleus by a straight line that is fitted to the measured shifts of 12 sites. It misses those by nearly a fifth of their range, so the shift isn't given as a value."]}, "run_times": {"this_property": ["r²SCAN single point with electric field gradients (18 atoms, 350 k-points): 1.9 min on 4 vCPUs (Intel Xeon).", "r²SCAN single point with electric field gradients on a coarser k-mesh as a check (18 atoms, 160 k-points): 1.9 min on 4 vCPUs (Intel Xeon).", "r²SCAN single point (18 atoms, 160 k-points): 36 s on 16 vCPUs (Intel Xeon).", "Together these used 25 vCPU-minutes."]}}